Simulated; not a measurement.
{"formula": "K3Pt2O6", "space_group": "R-3", "property": "electric field gradients and quadrupole couplings", "method": {"name": "r²SCAN", "program": "dft", "known_error": "In our tests on 74 crystals, none a known magnet or with a U, 83 quadrupole couplings lay typically 10% from the measured ones, but small ones can be far off, and in four salts with nearly degenerate d orbitals Fe's Mössbauer splittings were mostly 1.6 to 3 times too large."}, "notes": ["The gradients are for atoms at rest. Vzz is the tensor's principal value of largest size. A coupling is the size of eQVzz/h, for the isotope's tabulated quadrupole moment Q (Stone, IAEA, INDC(NDS)-0833, 2021). A site's number counts its element's sites in the structure's order.", "Spin–orbit coupling is left out, which can move the gradients at and beside Pt. In our tests it moved some heavy elements' by next to nothing, and Bi's in Bi₂Se₃ by over half.", "The gradients are those of the magnetic state, whose order, uneven filling of the orbitals or slight distortion can give a site a gradient or an asymmetry that the structure's symmetry forbids. Where it makes a site's atoms differ, the largest is given. An NQR line leaves out the hyperfine field of that order, which would split it.", "The remaining notes are on the crystal's structure and ground state.", "Without a U, r²SCAN can turn an insulating oxide or halide with moments into a metal.", "r²SCAN can give a metal moments that are too large, or that the real one lacks, and can choose the wrong order."], "caution": "Some of these results are doubtful; see the notes after them.", "structure": {"cell": {"a": 10.671, "c": 11.107}, "sites": [["K", "18f", 0.021, 0.393, 0.3542], ["Pt", "3a", 0, 0, 0], ["Pt", "3b", 0, 0, 0.5], ["Pt", "6c", 0, 0, 0.2493], ["O", "18f", 0.0182, 0.1443, 0.3746], ["O", "18f", 0.021, 0.1465, 0.8757]], "relaxed_in": "r²SCAN", "starting_structure": "a guess, made by putting other elements into another crystal's structure, and relaxing or resizing it with learned potentials"}, "values": {"sites": {"K": {"Vzz_1e21_V_per_m2": 2.07, "asymmetry": 0.6, "Vzz_axis": "at 82° to its shortest bond (to O)", "isotope": "39K", "quadrupole_coupling_size_MHz": 3.02, "highest_NQR_line_MHz": 1.6}, "Pt1": {"Vzz_1e21_V_per_m2": null}, "Pt2": {"Vzz_1e21_V_per_m2": null}, "Pt3": {"Vzz_1e21_V_per_m2": null}, "O1": {"Vzz_1e21_V_per_m2": -11.1, "asymmetry": 0.45, "isotope": "17O", "quadrupole_coupling_size_MHz": 6.84, "highest_NQR_line_MHz": 1.98}, "O2": {"Vzz_1e21_V_per_m2": -11.3, "asymmetry": 0.35, "isotope": "17O", "quadrupole_coupling_size_MHz": 6.99, "highest_NQR_line_MHz": 2.05}}}, "ground_state": {"method": "r²SCAN", "program": "dft", "energy_above_hull_meV_per_atom": 0, "magnetic_order": "ferromagnetic", "kind_of_order_is_decided_in_this_method": false}, "notes_on_the_results": {"notes": ["In 10²¹ V/m², Vzz comes out as −7.88 (asymmetry 0.00) at Pt1, −10.5 (asymmetry 0.00) at Pt2 and −8.63 (asymmetry 0.00) at Pt3. That isn't given as a value, since it's what is left of large parts that cancel, on which our codes have disagreed.", "At O1 and O2, a coarser mesh of k-points may change the gradient by up to a quarter, or by 0.04 × 10²¹ V/m² where it is small.", "The remaining notes are on the crystal's structure and ground state.", "The magnetic order is undecided, since the lowest states are too close to rank with confidence.", "The Pt ions lie on a symmetry axis and, by a rough count from the net moment, may have their d level partly filled, and no run started from a Jahn–Teller distortion that alternates from ion to ion. So r²SCAN could have missed a gap that needs such a distortion, or an order of the orbitals or charges.", "The moments vanish in a run with spin–orbit coupling, so the magnetic order that is given may exist only without it."]}, "run_times": {"this_property": ["r²SCAN single point with electric field gradients, 2 runs (22 atoms, spin-polarised): 67 s (250 k-points) and 2.3 min (540 k-points) on 16 vCPUs (AMD EPYC)."]}}